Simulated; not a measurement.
{"formula": "Ac6BiO12", "space_group": "R-3", "property": "relaxed structure and formation energy", "method": {"name": "r²SCAN", "program": "dft", "known_error": "On oxides and halides in our tests, it missed measured formation enthalpies by 0.07 eV per atom and volumes by 1% on average."}, "notes": ["A learned potential took the relaxation's first steps, and DFT finished it. No distortion of lower symmetry was looked for, except any that an order of spins or orbitals brings, so the crystal may be unstable against one.", "The values with spin–orbit coupling rest on a further run, with no atom moved and the spins started along c. All the others leave it out. In our tests on four compounds of Pb, formation energies lay 0.12 eV per atom below measured enthalpies on average without the coupling, and 0.03 below with it.", "The hull is built from a list of measured and predicted phases of these elements, in the same method. Most of those were relaxed by a learned potential and then loosely by DFT, which in a few left the potential's cell as it was.", "Without spin–orbit coupling, which lowers free atoms of Tl, Pb, Bi and Po, the cohesive energy is too high.", "The states at the Fermi level are averaged over about 0.1 eV.", "A label such as O1 counts that element's sites, in the structure's order.", "The formation energy is relative to rhombohedral Bi, fcc Ac and O₂ molecules.", "Our list of phases has no other structure of this formula, so none was compared.", "Actinium has no stable isotope, so this crystal is radioactive.", "r²SCAN can give a metal moments that are too large, or that the real one lacks, and can choose the wrong order."], "caution": "Some of these results are doubtful; see the notes after them.", "values": {"formation_energy_eV_per_atom": -3.067, "energy_above_hull_meV_per_atom": 41, "cohesive_energy_eV_per_atom": 6.09, "band_gap_eV": 0.0, "states_at_fermi_level_per_eV_per_atom": 0.56, "unenhanced_sommerfeld_coefficient_mJ_per_K2_per_mol_of_atoms": 1.33, "density_g_per_cm3": 8.47, "volume_Å3_per_atom": 18.19, "magnetic_order": "ferromagnetic", "kind_of_order_is_decided_in_this_method": true, "net_moment_μB_per_formula_unit": 1.0, "formation_energy_with_spin_orbit_eV_per_atom": -3.044, "band_gap_with_spin_orbit_eV": 0.0, "states_at_fermi_level_with_spin_orbit_per_eV_per_atom": 0.6, "dimensions_of_bonding": 3, "is_polar": false, "nearest_neighbours_Å": {"Bi–O": 2.15, "Ac–O": 2.44}, "neighbours": {"Bi": "6 O at 2.15 Å [BiO₆ octahedron, angles 84 to 96°]", "Ac": "7 O at 2.44 to 2.78 Å", "O1": "4 Ac at 2.44 to 2.58 Å", "O2": "1 Bi at 2.15 Å and 3 Ac (1 at 2.57, 1 at 2.67 and 1 at 2.78 Å)"}, "shortest_distances_of_other_pairs_Å": {"Bi–Ac": 3.91, "Ac–Ac": 3.92}, "lowest_mixture_of_other_formulas": [{"formula": "Ac3BiO7", "space_group": "Cmcm", "share_of_atoms": 0.579, "formation_energy_eV_per_atom": -2.891, "structure_is_by_analogy": true}, {"formula": "Ac2O3", "space_group": "P-3m1", "share_of_atoms": 0.263, "formation_energy_eV_per_atom": -3.6, "structure_is_from": "the Materials Project"}, {"formula": "Ac2O2(O2)", "space_group": "C2/m", "share_of_atoms": 0.158, "formation_energy_eV_per_atom": -3.087, "structure_is_by_analogy": true}], "energy_above_that_mixture_meV_per_atom": 41}, "structure": {"cell": {"a": 10.779, "c": 10.305}, "sites": [["Bi", "3a", 0, 0, 0], ["Ac", "18f", 0.0508, 0.2575, 0.6537], ["O", "18f", 0.0391, 0.2279, 0.4047], ["O", "18f", 0.043, 0.1887, 0.8931]], "relaxed_in": "r²SCAN", "before_relaxation": {"source": "a calculated one from the Alexandria database", "space_group": "R-3", "cell": {"a": 10.836, "c": 10.351}, "sites": [["Bi", "3a", 0, 0, 0], ["Ac", "18f", 0.05, 0.2571, 0.6531], ["O", "18f", 0.0382, 0.2274, 0.4044], ["O", "18f", 0.0424, 0.1913, 0.8925]]}}, "notes_on_the_results": {"notes": ["Through its 6 O, Bi shares edges with 6 Ac, and corners with 6 Ac. Through its 7 O, Ac shares edges with 1 Bi and 8 Ac, and corners with 1 Bi and 2 Ac.", "Its Fermi level lies less than 0.1 eV below a gap of about 2.1 eV, with 1 hole between them for every 19 atoms. The crystal's carriers and moments are those of holes in its anions' p bands. A functional without exact exchange spreads such holes too far, and so can a hybrid on the same symmetric structure. A real crystal would probably trap them, on single anions or in bonds between two, and not be a magnetic metal."]}, "run_times": {"relaxation_and_ground_state": ["The learned potential PET-MAD, first guess at the structure, which DFT may not use (19 atoms): 13 s on 4 vCPUs (Intel Xeon).", "r²SCAN single point, 2 runs (19 atoms): 33 s (100 k-points, light settings) and 74 s (54 k-points, spin-polarised) on 4 vCPUs (Intel Xeon).", "r²SCAN single point, 9 runs: from 17 s to 1.8 min (both of those: 19 atoms, 100 k-points, spin-polarised, light settings) on 16 vCPUs, summing to 9.0 min.", "r²SCAN relaxation, 2 runs (19 atoms, 128 k-points): 56 s (4 steps) and 4.7 min (spin-polarised, 8 steps) on 16 vCPUs.", "r²SCAN single point with band energies, 3 runs (19 atoms, 275 k-points, spin-polarised): from 2.2 min (bands at 23 k-points) to 4.0 min (bands at 136 k-points) on 16 vCPUs (Intel Xeon), summing to 8.7 min.", "r²SCAN single point with density of states (19 atoms, 4×4×4 k-mesh, 8×8×8 k-mesh for the density of states, spin-polarised): 35 s on 16 vCPUs (AMD EPYC).", "r²SCAN+SOC single point with density of states (19 atoms, 4×4×4 k-mesh, 8×8×8 k-mesh for the density of states): 14 min on 16 vCPUs (Intel Xeon).", "Together these used 10 vCPU-hours."]}}